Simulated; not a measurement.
{"formula": "Ba2Sb2O7", "space_group": "Imma", "property": "surface energy and band edges", "of": {"face": "(0 0 1)", "terminations": ["O, with 2 O at 0.42 Å beneath it as cut", "4 O, with Ba2Sb2 at 0.61 Å beneath it as cut"]}, "method": {"name": "r²SCAN on a slab, with HSE06 for the band edges that are marked so", "program": "dft", "known_error": "We haven't tested such a face's values against measurement."}, "notes": ["The surface stress is rough: in our test on one face of a metal, it went from 0.8 to 1.9 N/m with the mesh and the thickness.", "The cut breaks 9.8 Ba–O (2.52 to 2.98 Å) and 7.3 Sb–O (1.90 to 2.00 Å) bonds per nm², for the two new faces together.", "The slab's two sides differ, so its energy and stress are their means, and any pair of numbers is in the order of the terminations.", "The slab is bare and stoichiometric. A learned potential (PET-OMat) chose its cut and starting positions, from which r²SCAN relaxed it, with its middle held. A reconstruction may have been missed.", "The values leave out spin–orbit coupling.", "The remaining notes are on the crystal's structure and ground state.", "The gap in r²SCAN is typically 20 to 30% too narrow, by our tests."], "caution": "Some of these results are doubtful; see the notes after them.", "structure": {"cell": {"a": 7.689, "b": 10.618, "c": 7.989}, "sites": [["Ba", "4a", 0, 0, 0], ["Ba", "4c", 0.25, 0.25, 0.25], ["Sb", "4b", 0, 0, 0.5], ["Sb", "4d", 0.25, 0.25, 0.75], ["O", "4e", 0, 0.25, 0.8453], ["O", "8h", 0, 0.0881, 0.2927], ["O", "16j", 0.1964, 0.1197, 0.5763]], "relaxed_in": "r²SCAN", "starting_structure": "a calculated one from the Materials Project", "slab": {"atoms": 110, "thickness_A": 20.0, "surface_cell": {"a": 7.69, "b": 10.62, "gamma": 90.0}}}, "values": {"mean_surface_energy_J_per_m2": 1.3, "ionisation_energy_eV": null, "electron_affinity_eV": null, "mean_tensile_surface_stress_averaged_over_directions_N_per_m": -1.3, "outer_atoms_move_out_from_slab_middle_A": [{"O": -0.18}, {"O": 0.03}]}, "ground_state": {"method": "r²SCAN", "program": "dft", "energy_above_hull_meV_per_atom": 19, "magnetic_order": "none"}, "notes_on_the_results": {"notes": ["Once relaxed, the slab seems to have an electric field inside, which tilts its levels from one face to the other. So its levels are unreliable, and aren't given as values.", "Relaxing forms new O–O bonds of 1.51 Å.", "The slab has no gap, because its faces have states of their own or charge passes between them. Moments or a larger reconstruction could open a gap and lower the energy."]}, "run_times": {"this_property": ["The learned potential PET-OMat, first guess at the structure, which DFT may not use (22 atoms): 9 s on 4 vCPUs (AMD EPYC).", "The learned potential PET-OMat, screening and relaxations of candidate slabs, 4 runs (at most 128 atoms): from 76 s (1 face) to 9.9 min (13 faces) on 16 vCPUs, summing to 16 min.", "r²SCAN single point, 24 runs: from 13 s (44 atoms, 24 k-points) to 8.7 min (132 atoms, 32 k-points, cell with vacuum) on 16 vCPUs (AMD EPYC), summing to 45 min.", "r²SCAN single point, 4 runs (22 atoms): from 15 s (45 k-points) to 55 s (112 k-points) on 4 vCPUs, summing to 2.2 min.", "r²SCAN relaxation in a fixed cell, 8 runs (cell with vacuum): from 39 s (44 atoms, 9 k-points, 6 steps) to 2.6 min (132 atoms, 6 k-points, 7 steps) on 16 vCPUs, summing to 12 min.", "r²SCAN single point with band energies, 2 runs (cell with vacuum): 3.3 min (66 atoms, 64 k-points, bands at 13 k-points) and 5.0 min (132 atoms, 6 k-points, bands at 17 k-points) on 16 vCPUs (AMD EPYC).", "r²SCAN single point with band energies (22 atoms, 3×3×3 k-mesh, bands at 1 k-point): 21 s on 4 vCPUs (Intel Xeon).", "HSE06 single point with band energies (22 atoms, 3×3×3 k-mesh, bands at 2 k-points): 25 s on 16 vCPUs (AMD EPYC).", "HSE06 single point, 3 runs (cell with vacuum): from 99 s (88 atoms, 2 k-points) to 3.4 min (66 atoms, 6 k-points) on 16 vCPUs (AMD EPYC), summing to 7.2 min.", "Together these used 24 vCPU-hours.", "These runs were for 5 cuts of its faces together."]}}